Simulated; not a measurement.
{"formula": "Au4In2SnBi", "space_group": "Fmmm", "property": "electric field gradients and quadrupole couplings", "method": {"name": "r²SCAN", "program": "dft", "known_error": "These runs use's own PAW data, which differ from the ground state's."}, "notes": ["Spin–orbit coupling is left out, which can move the gradients at and beside Au, In, Sn and Bi. In our tests it moved some heavy elements' by next to nothing, and Bi's in Bi₂Se₃ by over half."], "caution": "Some of these results are doubtful; see the notes after them.", "values": {"sites": {"Au1": {"Vzz_1e21_V_per_m2": -9.53, "asymmetry": 0.54, "isotope": "197Au", "quadrupole_coupling_size_MHz": 126, "highest_NQR_line_MHz": 66.0}, "Au2": {"Vzz_1e21_V_per_m2": -6.18, "asymmetry": 0.77, "isotope": "197Au", "quadrupole_coupling_size_MHz": 81.7, "highest_NQR_line_MHz": 44.7}, "In": {"Vzz_1e21_V_per_m2": -2.9, "asymmetry": 0.45, "isotope": "115In", "quadrupole_coupling_size_MHz": 54.2, "highest_NQR_line_MHz": 8.88}, "Sn": {"Vzz_1e21_V_per_m2": -7.47, "asymmetry": 0.74}, "Bi": {"Vzz_1e21_V_per_m2": -7.96, "asymmetry": 0.41, "Vzz_axis": "along b", "isotope": "209Bi", "quadrupole_coupling_size_MHz": 81.2, "highest_NQR_line_MHz": 13.3}}}, "structure": {"cell": {"a": 7.761, "b": 8.482, "c": 11.484}, "sites": [["Au", "8e", 0.25, 0.25, 0], ["Au", "8i", 0, 0, 0.2422], ["In", "8f", 0.25, 0.25, 0.25], ["Sn", "4a", 0, 0, 0], ["Bi", "4b", 0, 0, 0.5]], "relaxed_in": "r²SCAN", "starting_structure": "a calculated one from the Alexandria database"}, "ground_state": {"method": "r²SCAN", "program": "dft", "energy_above_hull_meV_per_atom": 65, "magnetic_order": "none"}, "notes_on_the_results": {"notes": ["The gradients are for atoms at rest. Vzz is the tensor's principal value of largest size. A coupling is the size of eQVzz/h, for the isotope's tabulated quadrupole moment Q (Stone, IAEA, INDC(NDS)-0833, 2021, and for Bi arXiv:2503.19488). A site's number counts its element's sites in the structure's order.", "At Bi, a coarser mesh of k-points changes the gradient by 8%.", "By Löwdin's projections in the DFT code, Bi's p orbital along the axis of Vzz holds 1.09 electrons, and the two across it 1.05 each on average. These counts move charge from anions to cations, so they compare only between sites with like neighbours, and to about 0.03 electron. In our tests an imbalance of under 0.2 electron followed the gradient poorly.", "The gradient at Au1 and Au2 is less sure than the known error says. Those of linear gold(I) were 11 to 38% too small, and those of square-planar gold(III) up to 1.9 mm/s off, most of all where the measured one is near zero.", "At Au1, Au2, In and Sn, a coarser mesh of k-points may change the gradient by up to a quarter, or by 0.04 × 10²¹ V/m² where it is small."]}, "run_times": {"this_property": ["r²SCAN single point with electric field gradients (8 atoms, 2,304 k-points): 58 s on 4 vCPUs (Intel Xeon).", "r²SCAN single point with electric field gradients on a coarser k-mesh as a check (8 atoms, 972 k-points): 24 s on 4 vCPUs (AMD EPYC).", "r²SCAN single point (8 atoms, 576 k-points): 35 s on 4 vCPUs (AMD EPYC).", "Together these used 7.8 vCPU-minutes."]}}